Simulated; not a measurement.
{"step": "Ti(CH3NCH2)(N(CH3)2)3* → Ti(N(CH3)2)3* + CH3NCH2*", "face": "TiSi(210)", "about": "Part of a network of reactions for the thermal atomic layer deposition of TiSi on itself. The slab was cut from the crystal at rev-vdW-DF2's lattice (a = 6.520, b = 3.632, c = 4.994 Å), and is 8.2 Å thick, with its lowest 56% of atoms held and Si outermost. In rev-vdW-DF2 it had the lowest surface energy of 38 endings of 9 low-index faces that aren't polar, each in its smallest cell, at chemical potentials midway between those of the film's equilibria with its two neighbouring solids. In rev-vdW-DF2's tests of this slab with Cl, CO and an adatom, a finer k-mesh than the energies' moved an energy of adsorption by up to 0.005 eV (0.3%), a wider cell (where the site was the same) by 0.006 eV (0.4%), and more held layers by 0.03 eV (1.6%), where the percentages are of those energies' mean size.", "method": "Plane-wave PAW DFT in our DFT code. rev-vdW-DF2 made the structures and vibrations, from starts that learned potentials proposed, and r²SCAN+rVV10, optB88-vdW and RPBE are single points on those structures. optB88-vdW is close kin to rev-vdW-DF2, so their agreement shows little, and RPBE has no dispersion, so it binds large fragments too weakly. A star marks what is adsorbed. Each fragment is alone in its cell on a clean face, where a film that grows is crowded and rough. Energies are electronic, with no zero-point energy unless they say so. The slab is Ti64Si64, with its lowest 72 atoms held, in a cell of 1.95 nm² by 27.5 Å, with a dipole correction. Its k-mesh is 2×2 shifted for structures and 2×2 shifted for energies, which are extrapolated from a Gaussian smearing of 0.2 eV. Each energy had a search for lower electronic states. rev-vdW-DF2's also tested for a magnet, and the other methods have spin only where it found one. Wavenumbers are with the slab held still, so by the reduced mass the stretch of a bond to one of its atoms is too low, by up to about half where that atom is much the lighter. Reactants and products are each at their lowest found, and apart, from runs that aren't among those timed here. Atoms count as bonded within 1.22 times the sum of their covalent radii plus 0.1 Å, and hollows of different stacking aren't told apart.", "search": "The learned potential PET-MAD began 18 scans and 40 guesses with the bonds half made, and refined the lowest, which it also tried at 24 other places. Another learned potential climbed from 32 copies of the lowest tops. DFT tried 3 of the lowest paths, and a lower one may exist. Moves between sites and conformers are taken to be faster than the step. One calculator jumped between all these structures, which is the likely cause of any warning on its trajectory's energy.", "known_errors": ["Against 15 barriers of small molecules on Ru, Rh, Ir and NiAl, derived from measurements (three are those of functionals that match molecular beams, one of them RPBE), the mean absolute error was 0.41 eV (46% of the mean size) in rev-vdW-DF2, 0.50 (55%) in r²SCAN+rVV10, 0.35 (39%) in optB88-vdW and 0.16 (18%) in RPBE. On average rev-vdW-DF2 put the 7 from the gas 0.56 eV (77%) too low, the 5 splittings on the surface 0.29 eV (31%) too low and the 3 recombinations 0.28 eV (22%) too high. In rev-vdW-DF2, 29 differences between them of over 0.2 eV (0.87 on average) were 58% off, and 86% had the right sign. So rev-vdW-DF2 missed our pass mark (0.2 eV and 25%, with differences under 50% off and 85% right in sign). RPBE met it. Trends between faces are barely tested. No measured case had a halogen, a precursor or a large ligand, or was on Mo or a silicide.", "In all 26 whole reactions that were checked against tabulated enthalpies (of metal halides, carbonyls and RuO₄), all four methods put the way from the gaseous precursor to the film too far uphill, by a mean 1.6 to 1.9 eV a molecule (47% to 57% of the mean size). Their spread doesn't show this error, and how it's shared among the steps is unknown.", "A random 162 steps were searched again on PET-MAD alone, about three times as hard and from another seed. In rev-vdW-DF2 its top was over 0.1 eV lower (about 14% of a typical barrier) in 24, and that much higher in 11. Only 10 of the lower ones were converged saddles that lead to the products, and those were at most 0.5 eV lower.", "As a test of the program alone, VASP made r²SCAN+rVV10 single points on the same structures for 1099 steps of smaller fragments without spin. Its barriers differed from our DFT code's by a mean 0.004 eV (0.6% of their mean size), and by at most 0.03."], "outcome": "The top is a saddle that was converged on DFT's forces, with a negative curvature along its mode. DFT relaxations from its two sides gave the structures before and after it. Those could stop at 0.05 eV/Å, so either may be a shelf and no true minimum.", "reaction_energy_eV": {"rev-vdW-DF2": -0.83, "r²SCAN+rVV10": -0.81, "optB88-vdW": -0.79, "RPBE": -1.12, "range": "0.33 eV, 37% of their mean size (0.04 eV without RPBE)", "signs": "agree"}, "in_rev-vdW-DF2": {"apart": {"Ti(CH3NCH2)(N(CH3)2)3*": "Ti to 2 Si and 3 Ti; C to 1 Si and 2 Ti; H to 1 Ti; N to 1 Ti (×3)", "Ti(N(CH3)2)3*": "Ti to 2 Si and 2 Ti; N to 1 Ti (×2)", "CH3NCH2*": "C to 2 Ti; H to 1 Ti; N to 1 Si and 1 Ti"}, "along_the_path": {"before": {"eV_against_the_top_on_the_structures_mesh": -0.43, "parting_Ti1–N5_Å": 2.15, "bonded": "Ti to 1 Si; C to 2 Ti; H to 1 Ti; N to 1 Ti (×2)"}, "top": {"eV_against_the_top_on_the_structures_mesh": 0.0, "parting_Ti1–N5_Å": 3.08, "bonded": "Ti to 1 Si and 1 Ti; C to 2 Ti; H to 1 Ti; N to 1 Ti (×2)"}, "after": {"eV_against_the_top_on_the_structures_mesh": -0.05, "parting_Ti1–N5_Å": 3.66, "bonded": "Ti to 1 Si and 1 Ti; C to 2 Ti; H to 1 Ti; N to 1 Ti (×2)"}}, "at_the_top": {"bonds_to_the_slab_Å": {"Ti1–Si(s)": [2.6], "Ti1–Ti(s)": [3.22], "C2–Ti(s)": [2.33, 2.5], "H3–Ti(s)": [2.07], "N5–Ti(s)": [2.03], "N23–Ti(s)": [2.24]}, "own_bonds_Å": {"C2–H3": 1.14, "C2–N5": 1.39, "N5–C6": 1.46, "Ti1–N14": 1.94, "C10–N14": 1.45, "N14–C15": 1.46, "Ti1–N23": 2.04, "C19–N23": 1.48, "N23–C24": 1.48, "Ti1–N32": 1.89, "C28–N32": 1.45, "N32–C33": 1.45}, "bader_charge_e": -0.42, "bader_charges_e": {"Ti1": 1.79, "C2": 0.05, "N5": -1.12, "C6": 0.33, "C10": 0.34, "N14": -1.09, "C15": 0.34, "C19": 0.26, "N23": -1.17, "C24": 0.3, "C28": 0.34, "N32": -1.12, "C33": 0.31}, "work_function_eV": {"clean": 4.58, "with_it": 3.58}, "d_band_centre_of_the_bonded_atoms_when_clean_eV": 1.03, "largest_move_of_a_slab_atom_Å": 0.24, "wavenumbers_cm-1": "90i 41 53 66 87 102 107 113 123 132 144 145 158 168 178 190 195 203 210 218 241 262 269 278 282 309 315 320 339 348 357 361 376 433 501 541 545 571 746 882 902 919 938 1011 1029 1030 1043 1051 1053 1054 1067 1084 1089 1102 1111 1121 1122 1135 1145 1195 1220 1233 1234 1355 1365 1373 1383 1384 1387 1397 1401 1408 1412 1419 1421 1421 1426 1429 1431 1436 1438 1442 1446 1449 1456 2464 2793 2860 2861 2864 2871 2886 2889 2891 2895 2904 2905 2915 2940 2944 2949 2963 2998 3012 3013 3023 3033 3034", "structure_Å": "Ti1 0.00 0.00 2.35; C2 -0.94 3.21 1.28; H3 -1.64 2.31 1.31; H4 -1.45 4.06 1.77; N5 0.37 2.99 1.70; C6 0.86 3.76 2.84; H7 0.52 3.31 3.79; H8 1.96 3.76 2.82; H9 0.52 4.81 2.79; C10 -1.71 1.77 4.14; H11 -2.29 1.86 3.21; H12 -2.38 1.38 4.92; H13 -1.41 2.79 4.44; N14 -0.55 0.91 3.97; C15 0.16 0.79 5.24; H16 -0.51 0.38 6.03; H17 1.03 0.12 5.15; H18 0.51 1.78 5.60; C19 -1.17 -2.53 2.59; H20 -1.92 -3.31 2.36; H21 -0.23 -2.86 2.12; H22 -1.06 -2.49 3.69; N23 -1.60 -1.23 2.05; C24 -2.85 -0.86 2.75; H25 -3.25 0.09 2.38; H26 -3.62 -1.64 2.58; H27 -2.67 -0.78 3.84; C28 2.18 -1.97 3.43; H29 2.53 -1.77 4.46; H30 1.41 -2.75 3.47; H31 3.04 -2.36 2.85; N32 1.67 -0.75 2.83; C33 2.67 0.30 2.78; H34 3.06 0.53 3.79; H35 3.53 0.01 2.14; H36 2.26 1.23 2.35; Ti(s) -1.66 -1.09 -0.18; Si(s) 0.08 0.72 -0.14; Ti(s) -2.00 2.18 -0.73; Ti(s) 0.81 3.30 -0.25"}}, "notes": ["Whatever has over nine atoms other than H is in a wider cell than the rest. Each energy is taken against its own cell's clean slab."], "run_times": ["a search for a fragment's poses with the learned potential PET-MAD (164 atoms): 1,461 s on 16 vCPUs (Intel Xeon).", "a search for a step's saddles with the learned potential PET-MAD (164 atoms): 2,795 s on 16 vCPUs (AMD EPYC).", "rev-vdW-DF2 search for a saddle and its ends in our DFT code, with the learned potential PET-MAD choosing the steps, 2 runs (164 atoms): 1,367 to 8,144 s each on 16 vCPUs (AMD EPYC, Intel Xeon).", "rev-vdW-DF2 relaxation of a slab in our DFT code (128 atoms): 98 s on 16 vCPUs (AMD EPYC).", "rev-vdW-DF2 single point on a slab in our DFT code, with a search for lower electronic states, 3 runs (128 to 164 atoms): 168 to 685 s each on 16 vCPUs (AMD EPYC, Intel Xeon).", "r²SCAN+rVV10 single point on a slab in our DFT code, with a search for lower electronic states, 2 runs (128 to 164 atoms): 363 to 669 s each on 16 vCPUs (Intel Xeon).", "optB88-vdW single point on a slab in our DFT code, with a search for lower electronic states, 2 runs (128 to 164 atoms): 154 to 219 s each on 16 vCPUs (Intel Xeon).", "RPBE single point on a slab in our DFT code, with a search for lower electronic states, 2 runs (128 to 164 atoms): 49 to 86 s each on 16 vCPUs (AMD EPYC).", "searches for saddles and their ends with a learned potential, and not DFT (164 atoms): 31 s on one shared H100.", "rev-vdW-DF2 force constants of an adsorbate by finite differences in our DFT code, 6 runs (164 atoms): 1,729 to 5,004 s each on 16 vCPUs (AMD EPYC, Intel Xeon)."]}